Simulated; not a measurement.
{"formula": "BaSm2ZnO5", "space_group": "Pnma", "property": "relaxed structure and formation energy", "method": {"name": "r²SCAN", "program": "our DFT code", "known_error": "On compounds of trivalent lanthanides with 4f in the core in our tests, it missed measured volumes by 1.5% and five formation enthalpies by 0.1 eV per atom on average. Its competing phases and elements may have used any of our builds. Put on one zero, their energies agreed within 0.13 meV per atom in nine of ten, but about one magnetic run in fifty ended in another state."}, "notes": ["A learned potential took the relaxation's first steps, and DFT finished it. No distortion of lower symmetry was looked for, except any that an order of spins or orbitals brings, so the crystal may be unstable against one.", "The hull is built from a list of measured and predicted phases of these elements, in the same method. Most of those were relaxed by a learned potential and then loosely by DFT, which in a few left the potential's cell as it was.", "A label such as Sm1 counts that element's sites, in the structure's order.", "The formation energy is relative to bcc Ba, rhombohedral Sm, hcp Zn and O₂ molecules.", "Our list of phases has no other structure of this formula, so none was compared.", "Sm is calculated as trivalent, with its 4f electrons held in the core, so their moment and levels are left out. Its PAW file is pslibrary's, regenerated with an added f projector that was set by agreement with VASP.", "Holding 4f in the core leaves false steps in formation energy from one lanthanide to the next. In our tests against measurement, and relative to La₂O₃, the sesquioxides in plain r²SCAN are bound too weakly by 0.4 eV for each Pr, 0.25 for Nd and 0.1 for Sm, and too strongly by up to 0.1 for Tb to Er and 0.2 for Tm. Gd's and Lu's, with 4f in the valence, are 0.15 and 0.2 too weak on that scale. The steps are smaller in alloys. The energy above the hull mostly cancels these steps. A frozen 4f shell overstates the lanthanides' contraction. In our r²SCAN tests against measured cells, insulators' volumes were typically 2% too large with Pr or Nd and 1 to 2% too small with Dy to Tm, against 0.5% too large with Y, La or Lu. Sm's empty 4f level may really lie below the conduction band, and narrow the gap.", "The gap in r²SCAN is usually too narrow, unless a real 4f level lies inside it."], "values": {"formation_energy_eV_per_atom": -3.096, "energy_above_hull_meV_per_atom": 0, "band_gap_eV": 3.53, "gap_is_direct": true, "least_direct_gap_eV": 3.53, "density_g_per_cm3": 7.38, "volume_Å3_per_atom": 14.59, "magnetic_order_without_4f_moments": "none", "dimensions_of_bonding": 3, "is_polar": false, "nearest_neighbours_Å": {"Zn–O": 1.97, "Sm–O": 2.35, "Ba–O": 2.69}, "neighbours": {"Ba": "11 O at 2.69 to 3.32 Å and 1 Zn at 3.23 Å", "Sm1 and Sm2": "7 O at 2.35 to 2.46 Å and 1 Zn at 2.86 to 3.10 Å", "Zn": "5 O (1 at 1.97, 2 at 2.04 and 2 at 2.14 Å) and 2 Sm at 2.86 and 3.10 Å [ZnO₅ square pyramid]", "O1": "1 Zn at 1.97 Å, 2 Sm at 2.41 and 2.46 Å and 3 Ba (1 at 2.69 and 2 at 2.90 Å)", "O2 and O3": "1 Zn at 2.04 to 2.14 Å, 3 Sm at 2.35 to 2.42 Å and 2 Ba at 2.92 to 3.32 Å"}, "shortest_distances_of_other_pairs_Å": {"Sm–Sm": 3.4, "Ba–Sm": 3.57, "Ba–Ba": 3.97}, "lowest_mixture_of_other_formulas": [{"formula": "Sm2O3", "space_group": "Ia-3", "share_of_atoms": 0.556, "formation_energy_eV_per_atom": -3.729, "structure_is_from": "the Materials Project"}, {"formula": "BaZnO2", "space_group": "P3_121", "share_of_atoms": 0.444, "formation_energy_eV_per_atom": -2.263, "structure_is_from": "the Materials Project"}], "energy_above_that_mixture_meV_per_atom": -19}, "measured": ["Measured at an unlisted temperature: a = 12.588 Å, b = 5.812 Å and c = 7.204 Å (Kaduk et al., Journal of Research of the National Institute of Standards and Technology, 1999; COD 1521347). The relaxed volume is 0.3% smaller. In the measured cell, the relaxed fractional coordinates put every atom within 0.12 Å of its measured place.", "Measured: volume 14.64 Å³/atom (diffraction).", "Measured: volume 14.59 Å³/atom (diffraction)."], "structure": {"cell": {"a": 12.556, "b": 5.808, "c": 7.204}, "sites": [["Ba", "4c", 0.0988, 0.25, 0.0764], ["Sm", "4c", 0.2074, 0.25, 0.6186], ["Sm", "4c", 0.4251, 0.25, 0.8989], ["Zn", "4c", 0.3498, 0.25, 0.3089], ["O", "4c", 0.4011, 0.25, 0.5676], ["O", "8d", 0.0654, 0.5065, 0.6691], ["O", "8d", 0.2247, 0.0048, 0.3532]], "relaxed_in": "r²SCAN", "before_relaxation": {"source": "a measured one from the Crystallography Open Database", "space_group": "Pnma", "cell": {"a": 12.588, "b": 5.812, "c": 7.204}, "sites": [["Ba", "4c", 0.0988, 0.25, 0.0754], ["Sm", "4c", 0.208, 0.25, 0.6186], ["Sm", "4c", 0.425, 0.25, 0.8965], ["Zn", "4c", 0.3501, 0.25, 0.311], ["O", "4c", 0.4004, 0.25, 0.5663], ["O", "8d", 0.0708, 0.5226, 0.6692], ["O", "8d", 0.2174, 0.002, 0.3566]]}}, "notes_on_the_results": {"notes": ["Through its 11 O, Ba shares faces with 2 Ba, 6 Sm and 3 Zn, edges with 3 Sm and 1 Zn, and corners with 6 Ba and 5 Sm. Through its 7 O, Sm1 shares faces with 3 Ba, 1 Sm and 1 Zn, edges with 1 Ba, 3 Sm and 2 Zn, and corners with 3 Ba and 4 Sm. Through its 7 O, Sm2 shares faces with 3 Ba and 1 Sm, edges with 2 Ba, 5 Sm and 1 Zn, and corners with 2 Ba and 5 Zn. Through its 5 O, Zn shares faces with 3 Ba and 1 Sm, edges with 1 Ba and 3 Sm, and corners with 5 Sm.", "The relaxed crystal is itself among the listed phases, one from the Materials Project, and the Materials Project or the COD lists a sample in its space group.", "No moments survive from a start with parallel spins.", "The band gap is direct, at Γ."]}, "run_times": {"relaxation_and_ground_state": ["The learned potential PET-OMat, first guess at the structure, which DFT may not use (36 atoms): 8 s on 4 vCPUs (Intel Xeon).", "Our DFT code, r²SCAN single point (36 atoms, 16 k-points, spin-polarised): 28 s on 4 vCPUs (AMD EPYC).", "Our DFT code, r²SCAN single point (36 atoms, 105 k-points): 12 s on 16 vCPUs (AMD EPYC).", "Our DFT code, r²SCAN relaxation (36 atoms, 16 k-points, 5 steps): 11 s on 16 vCPUs (AMD EPYC).", "Our DFT code, r²SCAN single point with band energies, 3 runs (36 atoms, 16 k-points): from 9 s (bands at 15 k-points) to 28 s (bands at 12 k-points) on 16 vCPUs, summing to 56 s.", "Our DFT code, r²SCAN single point with band energies (36 atoms, 16 k-points, bands at 6 k-points): 19 s on 4 vCPUs (AMD EPYC).", "Together these used 25 vCPU-minutes."]}}